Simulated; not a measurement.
{"formula": "GdNi2Sn2", "space_group": "P4/nmm", "property": "Bader charges", "method": {"name": "r²SCAN, with Bader's analysis of the density", "program": "our DFT code", "known_error": "In our tests on over 100 crystals, our DFT code's and VASP's mean charges of an element differed by 0.01 e in the median, and by about 0.3 e at most, in perchlorates, where our DFT code's match a calculation with all the electrons."}, "notes": ["Sites are numbered by element in the order of the structure's list, and are given only where an element's atoms differ by 0.05 e or more.", "A Bader charge is not an oxidation state: in a salt it's usually smaller, and in an alloy it also counts how the atoms share the space.", "Our own script averages the atoms' charges, and gives any maximum of the density on a bond between two like atoms of a non-metal or metalloid to those atoms.", "Electrons between the atoms, as in an electride, count as an atom's unless the density has a maximum there.", "The values leave out spin–orbit coupling.", "The remaining notes are on the crystal's structure and ground state.", "r²SCAN can choose the wrong magnetic order in a metal."], "values": {"mean_charges_e": {"Gd": 1.6, "Ni": -0.65, "Sn": -0.15}, "charges_of_unlike_sites_e": {"Ni1": -0.55, "Ni2": -0.75, "Sn1": -0.04, "Sn2": -0.27}, "mean_basin_volumes_Å3": {"Gd": 18.7, "Ni": 16.5, "Sn": 22.3}}, "structure": {"origin_choice": 2, "cell": {"a": 4.365, "c": 10.104}, "sites": [["Gd", "2c", 0.25, 0.25, 0.2373], ["Ni", "2a", 0.75, 0.25, 0], ["Ni", "2c", 0.25, 0.25, 0.629], ["Sn", "2b", 0.75, 0.25, 0.5], ["Sn", "2c", 0.25, 0.25, 0.8741]], "relaxed_in": "r²SCAN", "starting_structure": "a calculated one from the Open Quantum Materials Database"}, "ground_state": {"method": "r²SCAN", "program": "our DFT code", "energy_above_hull_meV_per_atom": 0, "magnetic_order": "antiferromagnetic"}, "run_times": {"this_property": ["Our DFT code, r²SCAN single point with Bader charges (20 atoms, 256 k-points, spin-polarised): 75 s on 16 vCPUs (AMD EPYC)."]}}